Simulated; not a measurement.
{"formula": "Na2Ca3PaSe6", "space_group": "C2/m", "property": "band gap", "method": {"name": "HSE06, without phonons or spin–orbit coupling", "program": "dft", "known_error": "We have no test on such magnets, and in our tests on four magnetic dioxides of actinides HSE06 missed the measured gap by 0.3 eV on average."}, "notes": ["Spin–orbit coupling, which is left out, splits a partly filled f shell, and may change this gap markedly.", "Coordinates of k are in the reciprocal axes of the conventional cell.", "The remaining notes are on the crystal's structure and ground state.", "Few compounds of Pa have been made, so a missing competing phase is likelier than usual.", "A partly filled 5f shell has several states in r²SCAN, and a calculation can end in one that is up to 0.1 eV per atom above the lowest, with another gap and another ranking of the magnetic orders.", "r²SCAN puts the filled 5f levels of protactinium too high and the empty ones too low, so the real gap may be much wider than r²SCAN's.", "r²SCAN+rVV10 can choose the wrong magnetic order, or give one to a crystal that really has none."], "caution": "The crystal's structure or ground state is in some doubt; see the notes after the results.", "values": {"band_gap_eV": 2.3, "gap_type": "direct", "valence_top_at": "zone-boundary point k = (0, 1, 0)", "conduction_bottom_at": "zone-boundary point k = (0, 1, 0)", "least_direct_gap_eV": 2.3, "band_gap_with_spin_orbit_eV": null}, "structure": {"cell": {"a": 7.25, "b": 12.538, "c": 7.21, "beta": 109.57}, "sites": [["Na", "4g", 0, 0.1659, 0], ["Ca", "2c", 0, 0, 0.5], ["Ca", "4h", 0, 0.3305, 0.5], ["Pa", "2b", 0, 0.5, 0], ["Se", "4i", 0.2626, 0, 0.2476], ["Se", "8j", 0.2442, 0.3391, 0.2507]], "relaxed_in": "r²SCAN+rVV10", "starting_structure": "a calculated one from the Alexandria database"}, "ground_state": {"method": "r²SCAN+rVV10", "program": "dft", "energy_above_hull_meV_per_atom": 7, "band_gap_eV": 0.95, "band_gap_with_spin_orbit_eV": 0.79, "magnetic_order": "ferromagnetic", "kind_of_order_is_decided_in_this_method": false}, "notes_on_the_results": {"notes": ["Both edges belong to the majority spin.", "The valence bands are as high at Γ, to within 0.01 eV.", "HSE06 with spin–orbit coupling isn't set up here for magnets. The change that the coupling makes in r²SCAN+rVV10 would leave a gap of 2.14 eV, but what it does to this partly filled shell there needn't hold in HSE06.", "The remaining notes are on the crystal's structure and ground state.", "The ground state's moments on protactinium are the spins alone, without the orbital moments that spin–orbit coupling brings. The real moments on protactinium, and their order, may be quite different, or they may vanish.", "The magnetic order is undecided, since the lowest states are too close to rank with confidence. The spins lie 7.2 Å or more apart and hardly couple, so they would be paramagnetic at all but the lowest temperatures.", "The gap depends on the order: in r²SCAN+rVV10 and on the same k-points, another state, with opposed spins and no net moment, has a gap that is 0.06 eV wider."]}, "run_times": {"this_property": ["HSE06 single point with band energies, 2 runs (12 atoms, 3×3×3 k-mesh, bands at 7 k-points, spin-polarised): 5.0 to 8.5 min each on 16 vCPUs (Intel Xeon).", "PBEsol+U single point, 2 runs (12 atoms, 8 k-points, spin-polarised): 14 to 28 s each on 4 vCPUs (Intel Xeon).", "PBEsol+U search for the lowest filling of the orbitals (12 atoms, 8 k-points, spin-polarised, light settings): 2.0 min on 4 vCPUs (Intel Xeon).", "Together these used 3.8 vCPU-hours."]}}